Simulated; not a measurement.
{"formula": "Pr2CrO6", "space_group": "C2/c", "property": "relaxed structure and formation energy", "method": {"name": "r²SCAN", "program": "our DFT code", "known_error": "On compounds of trivalent lanthanides with 4f in the core in our tests, it missed measured volumes by 1.5% and five formation enthalpies by 0.1 eV per atom on average. Its competing phases and elements may have used any of our builds. Put on one zero, their energies agreed within 0.13 meV per atom in nine of ten, but about one magnetic run in fifty ended in another state."}, "notes": ["A learned potential took the relaxation's first steps, and DFT finished it. No distortion of lower symmetry was looked for, except any that an order of spins or orbitals brings, so the crystal may be unstable against one.", "The hull is built from a list of measured and predicted phases of these elements, in the same method. Most of those were relaxed by a learned potential and then loosely by DFT, which in a few left the potential's cell as it was.", "A label such as O1 counts that element's sites, in the structure's order.", "Our list of phases has no other structure of this formula, so none was compared.", "Pr is calculated as trivalent, with its 4f electrons held in the core, so their moment and levels are left out. Its PAW file is pslibrary's, regenerated with an added f projector that was set by agreement with VASP.", "Holding 4f in the core leaves false steps in formation energy from one lanthanide to the next. In our tests against measurement, and relative to La₂O₃, the sesquioxides in plain r²SCAN are bound too weakly by 0.4 eV for each Pr, 0.25 for Nd and 0.1 for Sm, and too strongly by up to 0.1 for Tb to Er and 0.2 for Tm. Gd's and Lu's, with 4f in the valence, are 0.15 and 0.2 too weak on that scale. The steps are smaller in alloys. The energy above the hull mostly cancels these steps. A frozen 4f shell overstates the lanthanides' contraction. In our r²SCAN tests against measured cells, insulators' volumes were typically 2% too large with Pr or Nd and 1 to 2% too small with Dy to Tm, against 0.5% too large with Y, La or Lu. Pr's filled 4f level can really lie above the anions' bands, and narrow the gap greatly. Pr₂O₃'s measured optical gap is 3.9 eV (quoted by Boust et al., arXiv:2110.00400), while in our test HSE06 gave 5.3 with Pr's 4f shell frozen.", "The gap in r²SCAN is usually too narrow, unless a real 4f level lies inside it."], "values": {"formation_energy_eV_per_atom": -2.955, "energy_above_hull_meV_per_atom": 0, "band_gap_eV": 2.06, "gap_is_direct": true, "least_direct_gap_eV": 2.06, "density_g_per_cm3": 5.73, "volume_Å3_per_atom": 13.84, "magnetic_order_without_4f_moments": "none", "dimensions_of_bonding": 3, "is_polar": false, "nearest_neighbours_Å": {"Cr–O": 1.63, "Pr–O": 2.37}, "neighbours": {"Pr": "8 O at 2.37 to 2.75 Å [1 more O at 3.18 Å]", "Cr": "4 O (2 at 1.63 and 2 at 1.65 Å) [CrO₄ tetrahedron]", "O1": "1 Cr at 1.65 Å and 2 Pr at 2.63 Å", "O2": "1 Cr at 1.63 Å and 2 Pr at 2.71 and 2.75 Å", "O3": "4 Pr at 2.37 to 2.46 Å"}, "shortest_distances_of_other_pairs_Å": {"Pr–Pr": 3.68, "Pr–Cr": 3.69}, "lowest_mixture_of_other_formulas": [{"formula": "PrCrO4", "space_group": "I4_1/amd", "share_of_atoms": 0.667, "formation_energy_eV_per_atom": -2.771, "structure_is_from": "the Materials Project"}, {"formula": "Pr2O2(O2)", "space_group": "C2/m", "share_of_atoms": 0.333, "formation_energy_eV_per_atom": -3.027, "structure_is_by_analogy": true}], "energy_above_that_mixture_meV_per_atom": -99}, "structure": {"cell": {"a": 14.136, "b": 4.408, "c": 8.387, "beta": 107.59}, "sites": [["Pr", "8f", 0.1701, 0.01, 0.0848], ["Cr", "4e", 0, 0.4569, 0.25], ["O", "8f", 0.0013, 0.2353, 0.4087], ["O", "8f", 0.0994, 0.333, 0.7986], ["O", "8f", 0.2428, 0.4792, 0.6212]], "relaxed_in": "r²SCAN", "before_relaxation": {"source": "a guess, made by putting other elements into another crystal's structure, and relaxing or resizing it with learned potentials", "space_group": "C2/c", "cell": {"a": 14.26, "b": 4.361, "c": 8.353, "beta": 107.32}, "sites": [["Pr", "8f", 0.1704, 0.0092, 0.0849], ["Cr", "4e", 0, 0.4576, 0.25], ["O", "8f", 0.0012, 0.2316, 0.409], ["O", "8f", 0.099, 0.3307, 0.7984], ["O", "8f", 0.2439, 0.4799, 0.6219]]}}, "notes_on_the_results": {"notes": ["Through its 8 O, Pr shares edges with 7 Pr, and corners with 2 Pr and 4 Cr. Through its 4 O, Cr shares corners with 8 Pr.", "The formation energy is relative to double hcp Pr, antiferromagnetic bcc Cr and O₂ molecules.", "The relaxed crystal is itself among the listed phases, one built by analogy with a form of La₂CrO₆.", "No moments survive from a start with parallel spins.", "The band gap is direct, at the zone-boundary point k = (1, 0, 0). Here k is in the reciprocal axes of the conventional cell."]}, "run_times": {"relaxation_and_ground_state": ["The learned potential PET-OMat, first guess at the structure, which DFT may not use (18 atoms): 14 s on 4 vCPUs (Intel Xeon).", "Our DFT code, r²SCAN single point (18 atoms, 36 k-points, spin-polarised): 27 s on 4 vCPUs (Intel Xeon).", "Our DFT code, r²SCAN single point (18 atoms, 144 k-points): 16 s on 16 vCPUs (Intel Xeon).", "Our DFT code, r²SCAN relaxation (18 atoms, 36 k-points, 7 steps): 12 s on 16 vCPUs (Intel Xeon).", "Our DFT code, r²SCAN single point with band energies, 2 runs (18 atoms, 36 k-points): 6 s (bands at 98 k-points) and 10 s (bands at 40 k-points) on 16 vCPUs.", "Our DFT code, r²SCAN single point with band energies (18 atoms, 36 k-points, bands at 15 k-points): 19 s on 4 vCPUs (Intel Xeon).", "Together these used 16 vCPU-minutes."]}}